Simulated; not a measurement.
{"formula": "Cu2CdSiTe4", "space_group": "I-42m", "property": "point defect", "of": {"defect": "interstitial H"}, "method": {"name": "r²SCAN+rVV10 supercell at one k-point, searched from several starting structures in PBEsol, corrected for its size, and set against HSE06's band edges", "program": "VASP 6.6.1, with our DFT code for the band edges and the permittivity, and pydefect 0.10.1 for the correction", "known_error": "Hydrogen's levels were 0.07 eV from measured ones on average in eight semiconductors; formation energies were 0.5 eV off for Schottky and Frenkel pairs, nearly all in halides, and a like calculation of neutral oxygen vacancies was 0.8 eV off."}, "notes": ["Charges from +1 to −1 were calculated, in a supercell of 48 atoms whose images lie 11.3 Å apart. There, at one mean-value k-point, away from Γ, VASP relaxed eleven defect structures with PBEsol, and then, with r²SCAN+rVV10, the best at each charge that the defect held. A relaxation stops, often at its first step in the second functional, once it is predicted to gain under 4 meV more in the first or 8 meV in the second, and that gain is counted. One that runs out of steps may have up to 50 meV left. The size correction (after Kumagai and Oba) uses a static permittivity of 12.4 to 12.6 by axis.", "H₂ is taken as no richer than at 1000 K and 1 bar, and all else is at 0 K.", "Only its likeliest places were calculated, so a lower one may have been missed. Only the nearest neighbours are listed, so longer bonds may be left out.", "The remaining notes are on the crystal's structure and ground state.", "r²SCAN+rVV10 puts Cu's and Ag's filled d levels too high, so such a compound's gap is typically 0.6 to 1.1 eV too narrow, and can close.", "With spin–orbit coupling a gap in r²SCAN+rVV10 is usually too narrow, so it needn't be nearer the real one than the gap without."], "structure": {"cell": {"a": 6.116, "c": 11.785}, "sites": [["Cu", "4d", 0, 0.5, 0.25], ["Cd", "2a", 0, 0, 0], ["Si", "2b", 0, 0, 0.5], ["Te", "8i", 0.2299, 0.2299, 0.3652]], "relaxed_in": "r²SCAN+rVV10", "starting_structure": "a calculated one from the Materials Project"}, "values": {"host_band_gap_eV": 1.29, "stable_charges": [1, -1], "transition_levels": [{"charges": "+1/-1", "above_valence_band_eV": 0.41, "below_conduction_band_eV": 0.88}], "formation_energy_with_fermi_level_at_valence_band_top_eV": {"+1": 1.36, "-1": 2.19}, "formation_energy_with_fermi_level_in_mid_gap_eV": 1.54, "growth_for_these_energies": {"favours_the_defect": "most", "chemical_potentials_from_elements_at_0_K_eV": {"H": -0.71}, "in_equilibrium_with": ["H₂ gas at 1000 K and 1 bar"]}}, "ground_state": {"method": "r²SCAN+rVV10", "program": "our DFT code", "energy_above_hull_meV_per_atom": 8, "magnetic_order": "none"}, "notes_on_the_results": {"notes": ["Aligned by the mean electrostatic potential, HSE06's valence-band top lies 0.43 eV below r²SCAN+rVV10's, and its conduction-band bottom 0.12 eV above r²SCAN+rVV10's, whose gap is 0.75 eV with the supercell's settings. These values leave out spin–orbit coupling, which narrows the ground state's gap by 0.17 eV. Unless it is said below, a deep level stays put while those edges move, so its depth changes by that edge's shift.", "The level (+1/−1) takes more than one electron at once (negative U), and there the charge 0 lies 0.37 eV higher by a hydrogen-like estimate.", "At a charge of +1, it has 1 Cu at 1.72 Å and 1 Te at 1.76 Å. At a charge of −1, it has 1 Si at 1.47 Å, and one Si atom has moved 0.8 Å towards it."]}, "run_times": {"this_property": ["Our DFT code, r²SCAN single point, 2 runs (8 atoms): 11 s (75 k-points) and 17 s (200 k-points) on 4 vCPUs (Intel Xeon).", "Our DFT code, r²SCAN single point with band energies, 3 runs (8 atoms, 5×5×5 k-mesh): from 7 s (bands at 4 k-points) to 17 s (bands at 70 k-points) on 4 vCPUs (AMD EPYC), summing to 32 s.", "Our DFT code, HSE06 single point with band energies (8 atoms, 75 k-points, bands at 3 k-points): 75 s on 16 vCPUs (Intel Xeon).", "Our DFT code, r²SCAN DFPT Γ-point phonons, permittivity and Born charges with their ground state (8 atoms, 200 k-points, further k-points of its own for the field's response): 4.3 min on 4 vCPUs (Intel Xeon 6975P-C).", "pydefect, finite-size charge corrections, 11 runs: 2 s each on 4 vCPUs, summing to 22 s.", "Its runs, timed or not, include those on the perfect crystal, and any on an element, but not those behind its hull of competing phases."]}}